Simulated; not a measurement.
{"formula": "Cs3Ag2O4", "space_group": "Cmcm", "property": "refractive index and optical absorption", "method": {"name": "r²SCAN by independent particles, moved to HSE06's gap, without excitons, local fields, phonons or spin–orbit coupling", "program": "dft", "known_error": "We have no test on magnets, and in our tests on 54 other crystals with direct gaps over 1.2 eV, it missed the refractive index measured below the gap by 3% on average."}, "notes": ["The onsets share the error of HSE06's gap. We have no test on such magnets, and in our tests on 44 magnetic insulators of 3d metals HSE06 missed the measured gap by 0.7 eV on average.", "Coordinates of k are in the reciprocal axes of the conventional cell.", "The remaining notes are on the crystal's structure and ground state.", "r²SCAN can choose the wrong magnetic order, or give one to a crystal that really has none."], "caution": "Some of these results are doubtful; see the notes after them.", "values": {"refractive_index_at_long_wavelengths": 2.07, "electronic_permittivity": 4.31, "refractive_index_at_589_nm": 2.68, "refractive_index_at_589_nm_by_polarisation": {"along a": 2.26, "along b": 1.94, "along c": 3.84}, "birefringence_at_long_wavelengths": 0.483, "birefringence_at_589_nm": 1.894, "abbe_number": null, "onset_of_direct_absorption_at_1_per_μm_eV": 2.09, "onset_above_band_gap_eV": 0.04, "onset_of_direct_absorption_at_10_per_μm_eV": 2.11, "direct_absorption_at_589_nm_per_μm": 9.2, "efficiency_of_an_ideal_solar_cell_0.5_μm_thick_by_direct_absorption_percent": 15.5}, "structure": {"cell": {"a": 6.588, "b": 10.344, "c": 12.054}, "sites": [["Cs", "4c", 0, 0.3052, 0.25], ["Cs", "8f", 0, 0.3451, 0.5742], ["Ag", "4a", 0, 0, 0], ["Ag", "4c", 0, 0.9397, 0.25], ["O", "16h", 0.2063, 0.0638, 0.6102]], "relaxed_in": "r²SCAN", "starting_structure": "a guess, made by putting other elements into another crystal's structure, and relaxing or resizing it with learned potentials"}, "ground_state": {"method": "r²SCAN", "program": "dft", "energy_above_hull_meV_per_atom": 0, "magnetic_order": "antiferromagnetic"}, "notes_on_the_results": {"notes": ["Every transition is moved up by 1.21 eV, which makes the least direct gap 2.09 eV, as in HSE06. The band gap in HSE06 is 2.05 eV, and without phonons nothing is absorbed between the two.", "The transition across r²SCAN's least direct gap, at a point near k = (0.63, 0.04, 0.5), is weak: its Kane energy 2|p|²/m is 0.03 eV, as a mean over polarisations (0.00 along a, 0.00 along b and 0.10 along c). No transition at that point up to 3.0 eV higher has a mean Kane energy of 1 eV. But absorption is strong just above that gap, so the transition across the least direct gap doesn't describe the edge.", "The polarisations' onsets lie close together: their spread, from where one reaches 1 per μm to where all do, is 0.02 eV.", "Up to 9 eV, the mean ε₂, smoothed by 0.1 eV, has peaks of 1.8 at 2.4 eV, 5.9 at 4.2 eV, 3.1 at 6.7 eV and 2.7 at 7.9 eV.", "Light of 589 nm lies above the direct gap, so the index there is the real part of a complex one, which we haven't tested and which can change fast with the wavelength. The mean index doesn't rise from 656 nm to 486, where it is 2.26 and 1.88, so it has no Abbe number.", "The mean indices, the absorption, its onsets and the efficiency are from n and k averaged over the three principal polarisations, whose permittivities are the eigenvalues of the complex tensor. The electronic permittivity is the mean of those eigenvalues in the static limit, and so needn't be the mean index squared. At 589 nm the three polarisations have indices of 1.94, 2.26 and 3.84, and coefficients 4πk/λ of 0.52, 0.55 and 26 per μm. Where the polarisations differ much, a real film or powder can be far from their mean, depending on its grains' size and orientation.", "Sunlight (AM1.5G) offers 13.5 mA/cm² above the band gap of 2.05 eV, of which a film 500 nm thick on a mirror, with no reflection at its front, absorbs 9.7. With only the radiative loss of a perfect absorber with that gap, a film's efficiency would be 15.5%. That is as uncertain as the absorption near the edge.", "The shift exceeds the gap that it corrects, so the strength of the absorption near the edge is uncertain. Where that absorption is strong, the index is uncertain too, even at long wavelengths. In a magnet one shift for all transitions is crude, and those within an ion's own shell, which colour many such crystals, are missing.", "The remaining notes are on the crystal's structure and ground state.", "Without a U, the gap in r²SCAN of a compound with moments on an open d shell can be several times too narrow."]}, "run_times": {"this_property": ["HSE06 single point with band energies (18 atoms, 24 k-points, bands at 6 k-points, spin-polarised): 68 s on 16 vCPUs (AMD EPYC).", "r²SCAN single point with independent-particle optics (18 atoms, 108 k-points, 166 bands, k·p interpolation between the k-points, spin-polarised): 70 s on 16 vCPUs (AMD EPYC).", "r²SCAN single point with independent-particle optics (18 atoms, 108 k-points, 1 k-point for the optics, 27 empty bands, spin-polarised): 1.7 min on 16 vCPUs (Intel Xeon).", "Together these used 64 vCPU-minutes."]}}